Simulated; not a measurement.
{"formula": "BaSb2", "space_group": "P2_1/m", "property": "orbital make-up of the electronic states", "method": {"name": "r²SCAN+rVV10, with Löwdin's projections of the states", "program": "our DFT code", "known_error": "In our tests on 61 crystals, our DFT code and VASP agreed within 0.05 eV on a centre and 1 point on a share nine times in ten, but another choice of orbitals often changes a share by 10 to 60% of itself, and typically moves a centre by 0.1 eV, or by 0.3 for an early metal's d and 0.7 for a metal's p."}, "notes": ["Our DFT code projects the states on free atoms' orbitals, made orthogonal by Löwdin's method, and our own script averages over energy, so counts and shares are approximate.", "A shell's centre is the mean energy of the middle 80% of its filled states, over all its element's atoms, and its marks are the means around their 10% and 90% points. Its count includes its share of the bonds, so a formally empty shell has one too.", "Energies are from the Fermi level, and states are counted down to −17 eV. A shell may have gaps between its marks, so its centre is a mean and needn't be a level. Weight in a distant band can pull a mark far out, and the centre too.", "Densities of states are of both spins, and are converged to about 5%, except beside narrow peaks and in dips. Those at the Fermi level are averaged over about 0.1 eV, so beside a steep edge they take in its tail.", "The rest of the states lies in shells that aren't named, such as most elements' outer s, or in no orbital, as between the atoms. Most metals' empty p shells aren't projected on, so their neighbours' counts and shares take in part of that weight.", "The empty d shell of Ba is projected on for the shares, and not for the counts.", "The d shell of Ba is wide enough to take in part of the neighbours' states, so its weight at the Fermi level can be too high.", "These states are calculated without spin–orbit coupling, which would split Ba 5p and Sb 5p."], "caution": "The crystal's structure or ground state is in some doubt; see the notes after the results.", "structure": {"cell": {"a": 11.649, "b": 4.386, "c": 12.634, "beta": 100.28}, "sites": [["Ba", "2e", 0.0537, 0.25, 0.2675], ["Ba", "2e", 0.3838, 0.25, 0.5978], ["Ba", "2e", 0.7178, 0.25, 0.9358], ["Sb", "2e", 0.0532, 0.25, 0.9497], ["Sb", "2e", 0.071, 0.25, 0.5501], ["Sb", "2e", 0.4033, 0.25, 0.8796], ["Sb", "2e", 0.3911, 0.25, 0.2799], ["Sb", "2e", 0.7165, 0.25, 0.6207], ["Sb", "2e", 0.7398, 0.25, 0.219]], "relaxed_in": "r²SCAN+rVV10", "starting_structure": "a measured one from the Crystallography Open Database"}, "values": {"filled_shells": {"Ba 5p": {"electrons_per_atom": 6.0, "centre_eV": -14.06, "lower_mark_eV": -14.2, "upper_mark_eV": -13.5}, "Sb 5s": {"electrons_per_atom": 1.8, "centre_eV": -9.4, "lower_mark_eV": -11.3, "upper_mark_eV": -6.0}, "Sb 5p": {"electrons_per_atom": 3.8, "centre_eV": -2.72, "lower_mark_eV": -6.1, "upper_mark_eV": -1.1}}, "states_at_the_fermi_level_per_eV_per_atom": 0.08, "mean_states_per_eV_per_atom_in_ranges_from_the_fermi_level": {"−1.5 to 0 eV": 0.35, "−0.3 to 0 eV": 0.078, "0 to 0.3 eV": 0.18, "0 to 1.5 eV": 0.56}, "shares_at_the_fermi_level_percent": {"Sb 5p": 68, "Ba 5d": 17, "Sb 5s": 9, "the rest": 7}, "states_at_the_fermi_level_per_eV_per_atom_of_its_element": {"Ba 5d": 0.04, "Sb 5s": 0.011, "Sb 5p": 0.082}}, "ground_state": {"method": "r²SCAN+rVV10", "program": "our DFT code", "energy_above_hull_meV_per_atom": 0, "magnetic_order": "none"}, "notes_on_the_results": {"notes": ["Within 1.5 eV of the Fermi level the density of states, per eV and atom and averaged over about 0.1 eV, is highest (0.78) at +0.85 eV. Within 1.5 eV of the Fermi level it is lowest (0.056) at −0.05 eV.", "The remaining notes are on the crystal's structure and ground state.", "Learned potentials relaxed some other structures of this formula and put them higher, and DFT didn't calculate them, so one may still be lower.", "The ground state's bands, in r²SCAN+rVV10, touch or overlap only slightly, and that functional can close a real gap."]}, "run_times": {"this_property": ["Our DFT code, r²SCAN+rVV10 single point with density of states, 2 runs (18 atoms, 72 k-points, 540-point k-mesh for the density of states): 1.9 to 2.1 min each on 16 vCPUs (AMD EPYC).", "Of these, the runs added for the analysis of the shells (methods run: r²SCAN+rVV10) used 33 vCPU-minutes.", "Of these, the runs added for the analysis of the Fermi level (methods run: r²SCAN+rVV10) used 30 vCPU-minutes.", "A calculation may also rest on runs that weren't added for it."]}}